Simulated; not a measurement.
{"formula": "SrY2Te4", "space_group": "Cmcm", "property": "effective masses", "method": {"name": "r²SCAN+rVV10 without spin–orbit coupling or phonons, as the bare bands' conductivity masses, averaged over each edge's carriers at 300 K", "program": "The DFT code and BoltzTraP2 26.3.1", "known_error": "In our tests against HSE06 with spin–orbit coupling, r²SCAN's mean masses were 8% off for the electrons of 12 semiconductors and 13% off for the holes of nine, which were mostly too light."}, "notes": ["A carrier's mass is the harmonic mean over directions.", "The distance to the next band is the least at one k-point, among the states within 0.1 eV of the edge.", "Spin–orbit coupling on its heavy atoms can change the masses markedly.", "Coordinates of k are in the reciprocal axes of the conventional cell.", "The remaining notes are on the crystal's structure and ground state.", "Without spin–orbit coupling, a narrow gap in r²SCAN+rVV10 of a compound of Sb, Te, Hg or Tl can be too wide as well as too narrow.", "With spin–orbit coupling a gap in r²SCAN+rVV10 is usually too narrow, so it needn't be nearer the real one than the gap without."], "caution": "The crystal's structure or ground state is in some doubt; see the notes after the results.", "values": {"electron_mass_mₑ": 0.47, "electron_masses_by_direction_mₑ": {"along a": 0.24, "along b": 0.72, "along c": 1.2}, "electron_density_of_states_mass_mₑ": 0.58, "effective_density_of_conduction_states_at_300_K_per_cm3": 1.1e+19, "conduction_bottom_at": "zone-boundary point k = (0, 1, 0)", "distance_to_the_next_conduction_band_eV": 0.07, "hole_mass_mₑ": 0.59, "hole_masses_by_direction_mₑ": {"along c": 0.3, "along b": 0.86, "along a": 1.6}, "hole_density_of_states_mass_mₑ": 0.68, "effective_density_of_valence_states_at_300_K_per_cm3": 1.4e+19, "valence_top_at": "Γ", "distance_to_the_next_valence_band_eV": 0.06}, "structure": {"cell": {"a": 4.398, "b": 14.395, "c": 15.114}, "sites": [["Sr", "4c", 0, 0.1129, 0.25], ["Y", "8f", 0, 0.3653, 0.0678], ["Te", "4a", 0, 0, 0], ["Te", "4c", 0, 0.4463, 0.25], ["Te", "8f", 0, 0.2728, 0.6168]], "relaxed_in": "r²SCAN+rVV10", "starting_structure": "a calculated one from the Alexandria database"}, "ground_state": {"method": "r²SCAN+rVV10", "program": "dft", "energy_above_hull_meV_per_atom": 13, "magnetic_order": "none"}, "notes_on_the_results": {"notes": ["The remaining notes are on the crystal's structure and ground state.", "The crystal lies 13 meV per atom above another structure of this formula, one built by analogy with a form of BaY₂Te₄, in space group Pnma."]}, "run_times": {"this_property": ["r²SCAN+rVV10 single point with band energies, 6 runs (14 atoms, 48 k-points): from 13 s (bands at 40 k-points) to 81 s (bands at 99 k-points) on 16 vCPUs (Intel Xeon), summing to 3.8 min.", "BoltzTraP2, band interpolation and Boltzmann transport (14 atoms, 6 bands, 484 irreducible k-points): 15 s on 4 vCPUs (AMD EPYC).", "Together these used 62 vCPU-minutes."]}}